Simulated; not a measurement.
{"formula": "La2Th2S7", "space_group": "Imm2", "property": "spin–orbit splittings at the band edges", "method": {"name": "r²SCAN with spin–orbit coupling", "program": "dft", "known_error": "In our tests on 11 semiconductors with no atom heavier than tellurium, r²SCAN's split-off energies were typically 5% under the measured ones (in Carrier and Wei, arXiv:cond-mat/0403409), while its gaps are usually too narrow, and its spin splittings have had only one test against measurement (Sakano et al., arXiv:1205.3005)."}, "notes": ["The bands, and so the gap, were made self-consistent with spin–orbit coupling, with no atom moved.", "Coordinates of k are in the reciprocal axes of the conventional cell."], "structure": {"cell": {"a": 4.135, "b": 14.468, "c": 8.814}, "sites": [["La", "2a", 0, 0, 0], ["La", "2b", 0, 0.5, 0.0387], ["Th", "4d", 0, 0.2409, 0.2544], ["S", "2a", 0, 0, 0.3179], ["S", "4d", 0, 0.1158, 0.7244], ["S", "4d", 0, 0.3121, 0.9453], ["S", "4d", 0, 0.3565, 0.5562]], "relaxed_in": "r²SCAN", "starting_structure": "a calculated one from the Alexandria database"}, "values": {"r²SCAN_gap_without_the_coupling_eV": 0.99, "r²SCAN_gap_with_the_coupling_eV": 0.97, "valence_top_at": "Γ", "conduction_bottom_at": "zone-boundary point k = (0, 1, 0)", "valence_spin_splitting_meV": 0, "valence_spin_splitting_coefficient_α_eV_Å": "under 0.05", "conduction_spin_splitting_meV": 0, "conduction_spin_splitting_coefficient_α_eV_Å": "under 0.05"}, "ground_state": {"method": "r²SCAN", "program": "dft", "energy_above_hull_meV_per_atom": 57, "magnetic_order": "none"}, "notes_on_the_results": {"notes": ["Without the coupling, neither edge is a threefold level that lies clear of the other bands, so no split-off energy is given.", "Spins at the valence edge: the band's two branches lie within 1 meV of each other. Near Γ they have no splitting that is linear in k, or one with a coefficient under 0.05 eV Å. The fit gives about 0.013, which is too small to be resolved here.", "Spins at the conduction edge: the band's two branches lie within 1 meV of each other. Near the zone-boundary point k = (0, 1, 0) they have no splitting that is linear in k, or one with a coefficient under 0.05 eV Å. The fit gives about 0.039, which is too small to be resolved here.", "The remaining notes are on the crystal's structure and ground state.", "At its size, the gap in r²SCAN is typically 20 to 40% too narrow, by our tests, and can be under half the real one."]}, "run_times": {"this_property": ["r²SCAN+SOC single point with band energies (11 atoms, 40 k-points, with a search for the band edges over many further k-points): 86 s on 16 vCPUs (Intel Xeon)."]}}